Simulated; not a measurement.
{"film": "W", "face": "W(110)", "precursor": "WH2Cp2", "co_reactants": ["H2O"], "abbreviations": {"CpH": "cyclopentadiene, C5H6", "Cp": "cyclopentadienyl, C5H5"}, "about": "A calculated cycle of thermal atomic layer deposition (ALD), in growth on one face of the film itself, so it says nothing of nucleation on another material. Its values are calculated, and use a measurement only where they say so. The precursor and the process may never have been tried, and volatility wasn't calculated. * marks an adsorbed species, (g) a gas and (s) a solid. Formulas show which atoms are joined, and no multiple bonds.", "caveat": "In rev-vdW-DF2's tests of this slab with Cl, CO and an adatom, a finer k-mesh than the energies' moved an energy of adsorption by up to 0.04 eV (2.1%), a wider cell (where the site was the same) by 0.010 eV (0.5%), and more held layers by 0.02 eV (0.8%), where the percentages are of those energies' mean size.", "series": ["Thermal ALD on W(110) with H2O, in which the metal's precursor changes", "Thermal ALD on W(110) from WH2Cp2, in which the co-reactant changes", "Thermal ALD from WH2Cp2 and H2O, in which the film or its face changes"], "conditions": "WH2Cp2 at 10 Pa for 2 s, then H2O at 100 Pa for 10 s, each followed by 5 s in vacuum.", "method": {"slab": "The slab was cut from the crystal at rev-vdW-DF2's lattice (a = 3.172 Å), and is 6.7 Å thick, with its lowest 50% of atoms held.", "dft": "Plane-wave PAW DFT in our DFT code. Each adsorbed fragment and each step was calculated alone on a slab about 11 to 14 Å wide. Learned potentials proposed poses and paths, and rev-vdW-DF2 gave the structures and the adsorbates' harmonic vibrations. r²SCAN+rVV10, optB88-vdW and RPBE are single points on those. optB88-vdW is close kin to rev-vdW-DF2, so their agreement shows little. RPBE has no dispersion, and can leave a molecule unbound on those structures, which acts as a false barrier to its landing, so its kinetics means little for bulky precursors.", "network": "The steps were listed by rule: the loss of each ligand, the scissions of small fragments, chosen transfers of H and of ligands, and the ways to volatile products. A step outside that list may be faster. A metal complex or silane that any of our cycles doses is taken only in the pose in which it lands, even where a step makes it on the face. Some have a form that is lower by 0.2 to about 2 eV, so such a step can be far too slow. A larger ligand breaks down only by the one or two routes that a rough search with the learned potential PET-MAD found easiest, and takes H in one order. That choice matters: for one Ru precursor, adding other cycles' carbon fragments cut the growth 7 to 600 times, and the precursor's own deposition thousands of times.", "rates": "Harmonic transition-state theory, on the adsorbates' own modes less a saddle's lowest, with those under 50 cm⁻¹ raised to that, and ideal gases with their full entropy. There's no tunnelling, and equivalent paths count once. Diffusion and a molecule's landing in its adsorbed state are assumed to have no barrier. An atom joins or leaves a solid, with no barrier, as a bare adatom. On a flat face a lone one usually lies well above the solid, so the last ligand may leave more easily at a real step or island. A metal atom can also do so with one of the face's O, as at a kink, and in a further run with one halogen. Either can give etching, which may or may not be real. Where DFT's layers of a compound film's own elements, or of Al or Zn, gather into islands, atoms also pass straight between those and the solids, which can speed etching as well as growth, though a step's values are a lone adatom's. Other atoms first have to leave theirs.", "simulation": "Our own mean-field rate equations, with 15 sites a nm² and nothing fitted to measurements, ran from the clean face for up to 100 cycles. Residues can go on building up for thousands, so even a growth that isn't marked as still changing may later fall, or stop. By-products never return, one with a metal, Si or B but no C or H leaves no faster than its vapour pressure in that functional allows (where it isn't also a reactant, and the calculated solids and 100 Pa of O2 can make it up; RPBE's is often many powers of ten above the others', and can give false etching), and the face keeps its structure. In a cycle, residues stay on top and block the face, and a solid that their chemical potentials favour is only noted. The precursor was also run by itself, on the steps that all its cycles on this face share, and once more with its metal's carbides, nitrides, oxides and phosphides free to grow and one atomic layer of the film within reach. Any carbon of its own can also become graphite, with no barrier, in a third such run, and in no other. In those three its own O, and its N except on a nitride, are crowded as its other fragments are. No other solid has a surface of its own, so the model can miss the growth of an oxide that ends a real window. The cycles ended sooner only where they repeated exactly, or were very slow to integrate. Any others are marked as still changing if their deposit varied by over 5% plus 0.005 atoms a nm² in the last 30, unless they swing. A swing's mean can depend on the time steps. Bare foreign adatoms that are under 1e-20 a site name no solid, unless the face also holds islands of them, or bare carbon chains.", "crowding": "A fragment's binding weakens as in DFT's layers of it, or of one with the same two or more atoms other than H, and steeply beyond the densest, which a small cell can make too sharp for a large ligand. Any other, and NH3, is raised by the layer's spreading pressure times its van der Waals footprint, and if it's volatile by at most its binding. Any attraction in DFT's layers is left out, unless single atoms gather into islands. A gas with a calculated vapour pressure counts as volatile above 1e-4 Pa, a sharp switch that can itself start or stop the growth. Only this cycle's own layers lend their curves, so another cycle on this face may crowd the same fragment differently. A molecule that may lie on top of the layer takes almost no room, so one that evaporates slowly can pile up past a layer. A metal complex's saddle is raised as its reactants are, and any other by the mean of its two sides. There are no hydrogen bonds between unlike species, so NH3 and H2O are hindered too much. In 5678 of our rev-vdW-DF2 calculations of a fragment or a saddle in a layer of another, made after this rule was chosen, the mean rise was 0.52 eV, and 0.80 eV by this rule, whose mean error was 0.50 eV (77% of the rises' mean size). 40% of those layers were of O, CO, Cl or F, and 75% on pure metals. A full layer can jam, since a step's products need their whole size in it, which can give a false lack of growth. Growth can be very sensitive to those sizes: making one residue 7% smaller cut one cycle's a hundredfold, and giving fragments that differ only in H their own sizes, in place of one, moved some onsets by over 200 K, in several functionals alike. The model also assumes that H crowds only H, that bare metal atoms crowd only each other, that a co-reactant's own O, N, halogen, Si, B, Al or Zn species crowd only each other (but for O beside a halide or oxide precursor), and that all the rest crowd each other. In DFT's layers those groups do crowd each other. The assumption stands in for a real layer's defects and for reactions on top of it, so the groups' amounts can add up to more than a real face holds. One further run has a single group. Where a layer was calculated in two cells, and its lone fragment binds more strongly in the wider one than in the narrower, that gain is left out, as is any smaller repulsion."}, "checks_against_measurements": ["This model missed our pass mark against published processes (70% of each outcome right, and temperatures within 50 K, better than guessing their median and 75% in order). So did an earlier version, whose cases guided its changes. It ran at its own doses, on flat faces, and is fitted to no case, but wasn't built blind to any. Growth counted, self-limited or not, at any temperature that the paper tried, unless one foreign solid stayed favoured. The figures are rev-vdW-DF2's. Its new cases are too few for a pass. Of 6 processes that grew the metal, it grew it in 3, but all of those are just old cases with one more dose. In 6 that grew an oxide or a nitride, it grew no metal, but nothing else either. For 7 precursors, its temperatures of decomposition were a mean 219 K from the published ones (42% of the absolute temperature; +162 K with its sign), or 120 K (23%; +40 K) if their carbon can become graphite, against 85 K for guessing their median. Many of the published ones are only upper bounds, and one is disputed. On the old cases, which are no test of the changes, it grew the metal in 19 of the 24 that did (RPBE in 4, and rev-vdW-DF2 in 2 if every adsorbate crowds every other), and wrongly in 3 of the 11 that didn't. It was off by 78 K (16%; +58 K) in 18 lowest reported temperatures of growth, against 47 K for guessing, and by 267 K (50%; +255 K) in 8 of decomposition, or 126 K (24%; +37 K) with graphite, against 86 K. Temperatures outside 50 to 650 °C count as those ends, and without graphite 9 of the 15 precursors didn't decompose below 650 °C. Most of the processes that grew the metal burn the ligands of Ru, Rh or Ir, and none confirms the model's growth from a chloride, or of a silicide or an aluminide.", "The model also missed our pass mark on published processes for Co, Cu, Ni, Pt, W and four nitrides, with no silicide or aluminide among them. They were listed beforehand, but the model was then changed after runs on closely related cycles, and a few weren't calculated. In rev-vdW-DF2 it grew the metal in 13 of 15 that did (7 if every adsorbate crowds every other, and 4 in RPBE), though two of those were only a Cu precursor's own decomposition. The count stayed at 13 until more of nitrogen's steps were added, which made it 14, but that came after these results had been seen, so the gain is no test. It grew the metal in just 2 of 12 more that had been set aside as poorer tests. It grew a conducting nitride in 2 of 10 that did, and only from 450 °C. Of 28 that gave an oxide, another nitride or nothing, it wrongly grew the conductor in 11 (4 with that crowding), and nothing in 14. With O₂ or O₃ as the only co-reactant, all 12 processes of Co, Cu, Ni and W really gave oxides, but it gave the metal in 7. It was off by a mean 122 K (23% of the absolute temperature; +89 K with its sign) in 11 lowest reported temperatures of growth, most of all on the nitrides, against 79 K for guessing their median. In 11 temperatures of decomposition, many only bounds and none on Cu or Ni, it was off by 264 K (51%; +264 K), or 135 K (26%; +84 K) with graphite, against 66 K. Those figures count as 650 °C the 2 that didn't grow below that, and the 7 that didn't decompose (1 with graphite).", "Against the tabulated enthalpies of 26 whole reactions of 12 precursors (halides, carbonyls and RuO₄), for each molecule of precursor, the mean absolute error was 1.57 eV (47% of the mean size) in rev-vdW-DF2, 1.59 (47%) in r²SCAN+rVV10, 1.94 (57%) in optB88-vdW and 1.76 (52%) in RPBE. Every one was too far uphill in every method, so the methods' spread doesn't show this error. VASP repeated three of them in all but RPBE, and was a further 0.05 to 0.36 eV uphill (2% to 13% of the error). In rev-vdW-DF2, 93 differences between them of over 0.3 eV (5.1 on average) were 15% off, and 95% had the right sign. So rev-vdW-DF2 missed our pass mark (0.5 eV and 15%). For 3 that burn two precursors' ligands, the mean absolute error was 5.53 eV (8.9% of the mean size) in rev-vdW-DF2, 4.46 (7.1%) in r²SCAN+rVV10, 5.67 (9.1%) in optB88-vdW and 4.88 (7.8%) in RPBE. So rev-vdW-DF2 missed our pass mark (the same).", "Against 15 barriers of small molecules on Ru, Rh, Ir and NiAl, derived from measurements (three are those of functionals that match molecular beams, one of them RPBE), the mean absolute error was 0.41 eV (46% of the mean size) in rev-vdW-DF2, 0.50 (55%) in r²SCAN+rVV10, 0.35 (39%) in optB88-vdW and 0.16 (18%) in RPBE. On average rev-vdW-DF2 put the 7 from the gas 0.56 eV (77%) too low, the 5 splittings on the surface 0.29 eV (31%) too low and the 3 recombinations 0.28 eV (22%) too high. In rev-vdW-DF2, 29 differences between them of over 0.2 eV (0.87 on average) were 58% off, and 86% had the right sign. So rev-vdW-DF2 missed our pass mark (0.2 eV and 25%, with differences under 50% off and 85% right in sign). RPBE met it. Trends between faces are barely tested. No measured case had a halogen, a precursor or a large ligand, or was on Mo or a silicide.", "Against 9 binding energies of H, O and small molecules on Ru, Rh and Ir, derived from measurements, the mean absolute error was 0.33 eV (29% of the mean size) in rev-vdW-DF2, 0.49 (43%) in r²SCAN+rVV10, 0.33 (29%) in optB88-vdW and 0.29 (25%) in RPBE. In rev-vdW-DF2, all of them were too strong. RPBE's error is mostly that of NH₃ and two alkanes, which it binds too weakly or not at all. In rev-vdW-DF2, 7 differences between them of over 0.2 eV (0.61 on average) were 25% off, and 100% had the right sign. So rev-vdW-DF2 missed our pass mark (0.2 eV and 25%, with differences under 50% off and 85% right in sign). Trends between faces are barely tested. No measured case had a halogen, a precursor or a large ligand, or was on Mo or a compound."], "this_network": {"fragments": 64, "steps": {"with a saddle": 94, "with no saddle on their lowest proposed path": 2, "with an estimated top": 1, "left out for want of a value": 2}, "layers": 12, "left_out": ["WH* + H* → W* + H2*", "WH2* + H* → WH* + H2*"]}, "how_steps_are_given": "Each functional's list is the reaction energy and the barrier (electronic, in eV), and log10 of the rate constant per second at 200, 300 and 400 °C. All are for the bare face, and count from reactants that lie apart, so crowding changes them. A rate is the constant times each reactant's coverage, and a landing's is for one site at its dose's pressure. The bonds and the prefactor are rev-vdW-DF2's, and the prefactor goes with the electronic barrier at 300 °C. The lists of fastest steps rank only scissions, chosen transfers and desorption, and not additions or most other reverse steps, which may be faster.", "cycle": {"simulation": "rev-vdW-DF2's at 400 °C", "outcome": "self-limited growth, with solid WC favoured", "its mean cycle's balance for each W atom, to two figures, without traces but with side reactions, which an endless supply of gas can make huge": "WH2Cp2(g) + 10 H2O(g) → W(s) + CO2(g) + 0.29 C2H2(g) + 8.4 CO(g) + 16 H2(g)", "doubt": "For its gases to leave at 400 °C, the model's crowding has to weaken their binding: C2H2's by at least 2.1 eV. On a real face they may stay, or react in another way.", "route": "One closed route along that cycle's net flows, for one unit of W. Others run beside it, so its net reaction needn't be the balance.", "net": {"reaction": "WH2Cp2(g) + 10 H2O(g) → W(s) + 10 CO(g) + 16 H2(g)", "electronic energy, and free energy at 200, 300 and 400 °C with each gas at 1 bar, in eV": {"rev-vdW-DF2": [15.34, 2.59, 0.61, -1.41], "r²SCAN+rVV10": [17.1, 4.34, 2.36, 0.35], "optB88-vdW": [14.17, 1.41, -0.57, -2.58], "RPBE": [13.68, 0.92, -1.06, -3.07]}, "agreement": "The functionals disagree on the sign at 300 °C, where they differ by up to 3.42 eV, or 297% of its mean size.", "by_other_methods": {"about": "Enthalpy at 298 K, partly from measurement. The gases and the solid's free atoms are in each method, in Gaussians, with rev-vdW-DF2's vibrations. The atoms condense by their elements' measured enthalpies of sublimation (CRC Handbook, 2000), and a compound forms from its elements in rev-vdW-DF2. It has no spin–orbit coupling, whose lowering of a heavy atom would put deposition further downhill. No rate or simulation uses it. Against the tabulated enthalpies of 12 reductions of gaseous halides and oxides by H₂, the mean absolute error was 0.46 eV (20% of the mean size) in ωB97M-V, 0.55 (23%) in ωB97M(2) and 0.35 (15%) in CCSD(T). So ωB97M-V missed our pass mark (0.5 eV and 15%). On the 26 reactions by which the slabs' methods were checked, the mean absolute error was 0.72 eV (21% of the mean size) in ωB97M-V, 0.85 (25%) in ωB97M(2) and 0.32 (9.4%) in CCSD(T). On the 3 that burn ligands, the mean absolute error was 1.68 eV (2.7% of the mean size) in ωB97M-V, 1.68 (2.7%) in ωB97M(2) and 0.32 (2.1%) in CCSD(T) (on the 1 that gave a value). No scored case had Rh or Ir.", "enthalpy_at_25_°C_eV": {"CCSD(T)": 10.73, "ωB97M-V": 10.94, "ωB97M(2)": 11.4}}}, "doses": [{"dose": "WH2Cp2", "sum": "WH2Cp2(g) → W(s) + 2 CCHCC* + 5 H2(g) + C2*", "steps": [{"step": "WH2Cp2(g) → WH2Cp2*", "rev-vdW-DF2": [-5.02, 0.0, 3.7, 3.6, 3.6], "r²SCAN+rVV10": [-5.53, 0.0, 3.7, 3.6, 3.6], "optB88-vdW": [-4.8, 0.0, 3.7, 3.6, 3.6], "RPBE": [-2.82, 0.0, 3.7, 3.6, 3.6]}, {"step": "WH2Cp2* → WHCp2* + H*", "rev-vdW-DF2": [-0.16, 0.25, 11.5, 11.9, 12.2], "r²SCAN+rVV10": [-0.29, 0.2, 12.0, 12.3, 12.5], "optB88-vdW": [-0.1, 0.3, 11.0, 11.5, 11.8], "RPBE": [-0.23, 0.23, 11.7, 12.1, 12.3], "bonds_at_the_saddle": "W–H 2.35 Å", "log10_prefactor": 14.1}, {"step": "WHCp2* → WCp2* + H*", "rev-vdW-DF2": [-0.19, 0.14, 12.1, 12.2, 12.4], "r²SCAN+rVV10": [-0.31, 0.14, 12.1, 12.3, 12.4], "optB88-vdW": [-0.13, 0.18, 11.6, 11.9, 12.0], "RPBE": [-0.13, 0.25, 11.0, 11.3, 11.6], "bonds_at_the_saddle": "W–H 2.36 Å", "log10_prefactor": 13.5}, {"step": "WCp2* → W(cyclo[CCHCHCHCH])(Cp)* + H*", "rev-vdW-DF2": [-0.73, 0.35, 10.6, 11.0, 11.3], "r²SCAN+rVV10": [-0.8, 0.35, 10.6, 11.0, 11.3], "optB88-vdW": [-0.79, 0.42, 9.8, 10.4, 10.8], "RPBE": [-0.84, 0.43, 9.7, 10.3, 10.7], "bonds_at_the_saddle": "C–H 1.53 Å", "log10_prefactor": 14.1}, {"step": "W(cyclo[CCHCHCHCH])(Cp)* → W(Cp)* + cyclo[CCHCHCHCH]*", "rev-vdW-DF2": [0.56, 0.95, 3.0, 4.7, 6.0], "r²SCAN+rVV10": [0.37, 1.03, 2.1, 4.0, 5.3], "optB88-vdW": [0.55, 0.93, 3.2, 4.9, 6.1], "RPBE": [0.27, 0.86, 3.9, 5.5, 6.6], "bonds_at_the_saddle": "W–C 3.32 Å", "log10_prefactor": 13.1}, {"step": "W(Cp)* → W* + (Cp)*", "note": "Its lowest proposed path only rose, with no saddle, so the barrier is a lower bound for that path.", "rev-vdW-DF2": [-0.06, 0.13, 11.3, 11.3, 11.3], "r²SCAN+rVV10": [-0.09, 0.14, 11.2, 11.2, 11.2], "optB88-vdW": [0.12, 0.33, 9.1, 9.5, 9.8], "RPBE": [0.57, 0.87, 3.4, 4.8, 5.8], "log10_prefactor": 12.4}, {"step": "(Cp)* → CHCHCHCHCH*", "rev-vdW-DF2": [-0.74, 0.48, 8.3, 9.1, 9.6], "r²SCAN+rVV10": [-0.9, 0.47, 8.3, 9.1, 9.6], "optB88-vdW": [-0.66, 0.5, 8.0, 8.9, 9.5], "RPBE": [-0.61, 0.5, 8.0, 8.8, 9.4], "bonds_at_the_saddle": "C–C 1.98 Å", "log10_prefactor": 13.2}, {"step": "cyclo[CCHCHCHCH]* → CHCHCHCHC*", "rev-vdW-DF2": [-1.03, 0.41, 9.3, 10.0, 10.5], "r²SCAN+rVV10": [-1.13, 0.45, 8.9, 9.7, 10.2], "optB88-vdW": [-1.03, 0.42, 9.2, 9.9, 10.4], "RPBE": [-1.02, 0.42, 9.2, 9.9, 10.4], "bonds_at_the_saddle": "C–C 1.94 Å", "log10_prefactor": 13.6}, {"step": "CHCHCHCHCH* → CHCHCHCHC* + H*", "rev-vdW-DF2": [-0.57, 0.38, 9.8, 10.5, 10.9], "r²SCAN+rVV10": [-0.68, 0.43, 9.3, 10.1, 10.6], "optB88-vdW": [-0.63, 0.35, 10.2, 10.8, 11.2], "RPBE": [-0.68, 0.33, 10.4, 10.9, 11.3], "bonds_at_the_saddle": "C–H 1.54 Å", "log10_prefactor": 13.8}, {"step": "CHCHCHCHC* → CHCCHCHC* + H*", "times": "2", "rev-vdW-DF2": [-0.84, 0.3, 10.7, 11.1, 11.3], "r²SCAN+rVV10": [-1.01, 0.26, 11.1, 11.4, 11.6], "optB88-vdW": [-0.77, 0.37, 9.9, 10.4, 10.8], "RPBE": [-0.81, 0.38, 9.8, 10.3, 10.7], "bonds_at_the_saddle": "C–H 1.42 Å", "log10_prefactor": 13.7}, {"step": "CHCCHCHC* → CCHCHC* + CH*", "times": "2", "rev-vdW-DF2": [-0.34, 0.93, 4.2, 5.8, 7.0], "r²SCAN+rVV10": [-0.53, 0.94, 4.1, 5.8, 6.9], "optB88-vdW": [-0.33, 0.95, 4.0, 5.7, 6.9], "RPBE": [-0.42, 0.95, 4.0, 5.7, 6.9], "bonds_at_the_saddle": "C–C 2.03 Å", "log10_prefactor": 14.0}, {"step": "CCHCHC* → CCHCC* + H*", "times": "2", "rev-vdW-DF2": [-0.03, 0.98, 3.6, 5.2, 6.4], "r²SCAN+rVV10": [-0.11, 1.03, 3.1, 4.8, 6.0], "optB88-vdW": [0.05, 1.07, 2.7, 4.5, 5.7], "RPBE": [0.05, 1.08, 2.6, 4.4, 5.6], "bonds_at_the_saddle": "C–H 1.41 Å", "log10_prefactor": 13.9}, {"step": "CH* → C* + H*", "times": "2", "rev-vdW-DF2": [0.11, 1.28, 0.6, 2.8, 4.4], "r²SCAN+rVV10": [0.01, 1.27, 0.7, 2.9, 4.4], "optB88-vdW": [0.17, 1.33, 0.1, 2.3, 4.0], "RPBE": [0.25, 1.32, 0.2, 2.5, 4.1], "bonds_at_the_saddle": "C–H 1.58 Å", "log10_prefactor": 14.1}, {"step": "2 C* → C2*", "rev-vdW-DF2": [-0.17, 1.71, -4.8, -1.7, 0.5], "r²SCAN+rVV10": [-0.07, 1.87, -6.5, -3.1, -0.7], "optB88-vdW": [-0.24, 1.65, -4.1, -1.1, 1.0], "RPBE": [-0.37, 1.5, -2.5, 0.2, 2.2], "bonds_at_the_saddle": "C–C 2.04 Å", "log10_prefactor": 13.4}, {"step": "2 H* → H2*", "times": "5", "rev-vdW-DF2": [1.03, 1.07, 2.5, 4.6, 6.0], "r²SCAN+rVV10": [1.21, 1.23, 0.6, 3.0, 4.8], "optB88-vdW": [1.0, 1.05, 2.8, 4.7, 6.1], "RPBE": [1.01, 1.06, 2.7, 4.7, 6.1], "bonds_at_the_saddle": "H–H 1.05 Å", "log10_prefactor": 14.0}, {"step": "H2* → H2(g)", "times": "5", "rev-vdW-DF2": [0.43, 0.43, 10.3, 11.0, 11.5], "r²SCAN+rVV10": [0.58, 0.58, 8.8, 9.7, 10.4], "optB88-vdW": [0.37, 0.37, 11.0, 11.5, 11.9], "RPBE": [0.25, 0.25, 12.2, 12.6, 12.8], "log10_prefactor": 14.8}, {"step": "W* → W(s)", "reaction_energy_eV": {"rev-vdW-DF2": -1.3, "r²SCAN+rVV10": -1.36, "optB88-vdW": -1.22, "RPBE": -1.2}}]}, {"dose": "H2O", "sum": "2 CCHCC* + 10 H2O(g) + C2* → 10 CO(g) + 11 H2(g)", "steps": [{"step": "CCHCC* → CHC* + C2*", "times": "2", "rev-vdW-DF2": [-1.31, 0.26, 10.4, 10.8, 11.1], "r²SCAN+rVV10": [-1.62, 0.16, 11.5, 11.7, 11.9], "optB88-vdW": [-1.29, 0.31, 9.8, 10.4, 10.7], "RPBE": [-1.33, 0.33, 9.7, 10.2, 10.6], "bonds_at_the_saddle": "C–C 1.80 Å", "log10_prefactor": 13.1}, {"step": "H2O(g) → H2O*", "times": "10", "rev-vdW-DF2": [-0.72, 0.0, 5.3, 5.2, 5.2], "r²SCAN+rVV10": [-0.86, 0.0, 5.3, 5.2, 5.2], "optB88-vdW": [-0.72, 0.0, 5.3, 5.2, 5.2], "RPBE": [-0.33, 0.0, 5.3, 5.2, 5.2]}, {"step": "CHC* → C2* + H*", "times": "2", "rev-vdW-DF2": [-0.15, 1.0, 3.8, 5.5, 6.7], "r²SCAN+rVV10": [-0.28, 1.04, 3.5, 5.2, 6.4], "optB88-vdW": [-0.13, 1.04, 3.5, 5.2, 6.4], "RPBE": [-0.12, 1.08, 3.0, 4.9, 6.1], "bonds_at_the_saddle": "C–H 1.61 Å", "log10_prefactor": 14.3}, {"step": "C2* → 2 C*", "times": "5", "rev-vdW-DF2": [0.17, 1.89, -6.3, -2.8, -0.4], "r²SCAN+rVV10": [0.07, 1.94, -6.9, -3.3, -0.8], "optB88-vdW": [0.24, 1.89, -6.3, -2.8, -0.4], "RPBE": [0.37, 1.86, -6.0, -2.6, -0.2], "bonds_at_the_saddle": "C–C 2.04 Å", "log10_prefactor": 13.8}, {"step": "H2O* → OH* + H*", "times": "10", "rev-vdW-DF2": [-1.32, 0.46, 9.2, 9.7, 10.1], "r²SCAN+rVV10": [-1.53, 0.44, 9.3, 9.8, 10.2], "optB88-vdW": [-1.3, 0.5, 8.7, 9.3, 9.8], "RPBE": [-1.08, 0.61, 7.5, 8.4, 8.9], "bonds_at_the_saddle": "O–H 1.18 Å", "log10_prefactor": 13.7}, {"step": "OH* → H* + O*", "times": "10", "rev-vdW-DF2": [-1.28, 0.54, 9.1, 9.9, 10.4], "r²SCAN+rVV10": [-1.41, 0.55, 8.9, 9.7, 10.2], "optB88-vdW": [-1.27, 0.59, 8.6, 9.4, 10.0], "RPBE": [-1.29, 0.49, 9.5, 10.2, 10.7], "bonds_at_the_saddle": "O–H 1.16 Å", "log10_prefactor": 14.6}, {"step": "C* + O* → CO*", "times": "10", "rev-vdW-DF2": [1.85, 2.49, -13.0, -8.4, -5.2], "r²SCAN+rVV10": [2.06, 2.76, -15.9, -10.8, -7.2], "optB88-vdW": [1.81, 2.45, -12.6, -8.0, -4.9], "RPBE": [1.53, 2.36, -11.6, -7.2, -4.2], "bonds_at_the_saddle": "C–O 1.88 Å", "log10_prefactor": 13.5}, {"step": "CO* → CO(g)", "times": "10", "rev-vdW-DF2": [2.05, 2.05, -5.1, -1.4, 1.2], "r²SCAN+rVV10": [2.33, 2.33, -8.1, -3.9, -1.0], "optB88-vdW": [1.95, 1.95, -4.0, -0.5, 1.9], "RPBE": [1.52, 1.52, 0.5, 3.2, 5.1], "log10_prefactor": 16.6}, {"step": "2 H* → H2*", "times": "11", "values": "as above"}, {"step": "H2* → H2(g)", "times": "11", "values": "as above"}]}]}, "competing_reactions": {"fastest_steps_of_each_reactant_and_ligand": {"WH2Cp2*": [{"step": "WH2Cp2* → WHCp2* + H*", "values": "as above"}, {"step": "WH2Cp2* → WH2(Cp)* + (Cp)*", "rev-vdW-DF2": [-0.29, 0.46, 8.0, 8.8, 9.4], "r²SCAN+rVV10": [-0.49, 0.41, 8.6, 9.4, 9.8], "optB88-vdW": [-0.3, 0.52, 7.5, 8.4, 9.0], "RPBE": [-0.63, 0.4, 8.7, 9.4, 9.9], "bonds_at_the_saddle": "W–C 2.75 Å", "log10_prefactor": 12.9}, {"step": "WH2Cp2* → WH2(cyclo[CCHCHCHCH])(Cp)* + H*", "rev-vdW-DF2": [-0.81, 0.75, 6.8, 8.0, 8.8], "r²SCAN+rVV10": [-0.9, 0.83, 6.0, 7.3, 8.3], "optB88-vdW": [-0.81, 0.79, 6.4, 7.7, 8.6], "RPBE": [-0.84, 0.8, 6.3, 7.6, 8.5], "bonds_at_the_saddle": "C–H 1.69 Å", "log10_prefactor": 14.6}, {"step": "WH2Cp2* → WH2Cp2(g)", "rev-vdW-DF2": [5.02, 5.02, -36.2, -26.7, -20.1], "r²SCAN+rVV10": [5.53, 5.53, -41.6, -31.2, -24.0], "optB88-vdW": [4.8, 4.8, -33.9, -24.9, -18.5], "RPBE": [2.82, 2.82, -12.7, -7.4, -3.7], "log10_prefactor": 17.4}], "H2O*": [{"step": "H2O* → OH* + H*", "values": "as above"}, {"step": "H2O* + O* → 2 OH*", "rev-vdW-DF2": [-0.03, 0.37, 9.1, 9.6, 9.9], "r²SCAN+rVV10": [-0.12, 0.33, 9.4, 9.9, 10.2], "optB88-vdW": [-0.03, 0.39, 8.8, 9.4, 9.7], "RPBE": [0.22, 0.57, 6.9, 7.8, 8.4], "bonds_at_the_saddle": "O–H 1.19 Å, H–O 1.23 Å", "log10_prefactor": 12.8}, {"step": "H2O* → H2O(g)", "rev-vdW-DF2": [0.72, 0.72, 8.2, 9.3, 10.1], "r²SCAN+rVV10": [0.86, 0.86, 6.7, 8.2, 9.1], "optB88-vdW": [0.72, 0.72, 8.2, 9.4, 10.1], "RPBE": [0.33, 0.33, 12.4, 12.8, 13.1], "log10_prefactor": 15.7}], "(Cp)*": [{"step": "(Cp)* → CHCHCHCHCH*", "values": "as above"}, {"step": "(Cp)* → cyclo[CCHCHCHCH]* + H*", "rev-vdW-DF2": [-0.29, 0.91, 5.3, 6.8, 7.8], "r²SCAN+rVV10": [-0.45, 0.95, 4.9, 6.5, 7.5], "optB88-vdW": [-0.25, 0.95, 4.9, 6.5, 7.5], "RPBE": [-0.27, 0.94, 5.1, 6.6, 7.6], "bonds_at_the_saddle": "C–H 1.63 Å", "log10_prefactor": 14.8}]}, "the_precursor_alone": {"about": "One dose and purge of the precursor on the clean face at 400 °C, in rev-vdW-DF2's simulation.", "gases_given_off_less_taken_up_per_nm2": {"H2(g)": 8.4, "WH2Cp2(g)": -1.6, "C2H2(g)": 0.051}, "left_on_each_nm2": {"C2*": 4.7, "CCHCC*": 1.3, "CHCCHCHC*": 0.13}, "one_of_its_routes": "WH2Cp2(g) → W(s) + 2 CCHCC* + 5 H2(g) + C2*", "steps": [{"step": "WH2Cp2(g) → WH2Cp2*", "values": "as above"}, {"step": "WH2Cp2* → WHCp2* + H*", "values": "as above"}, {"step": "WHCp2* → WCp2* + H*", "values": "as above"}, {"step": "WCp2* → W(cyclo[CCHCHCHCH])(Cp)* + H*", "values": "as above"}, {"step": "W(cyclo[CCHCHCHCH])(Cp)* → W(Cp)* + cyclo[CCHCHCHCH]*", "values": "as above"}, {"step": "W(Cp)* → W* + (Cp)*", "values": "as above"}, {"step": "(Cp)* → CHCHCHCHCH*", "values": "as above"}, {"step": "cyclo[CCHCHCHCH]* → CHCHCHCHC*", "values": "as above"}, {"step": "CHCHCHCHCH* → CHCHCHCHC* + H*", "values": "as above"}, {"step": "CHCHCHCHC* → CHCCHCHC* + H*", "times": "2", "values": "as above"}, {"step": "CHCCHCHC* → CCHCHC* + CH*", "times": "2", "values": "as above"}, {"step": "CCHCHC* → CCHCC* + H*", "times": "2", "values": "as above"}, {"step": "CH* → C* + H*", "times": "2", "values": "as above"}, {"step": "2 C* → C2*", "values": "as above"}, {"step": "2 H* → H2*", "times": "5", "values": "as above"}, {"step": "H2* → H2(g)", "times": "5", "values": "as above"}, {"step": "W* → W(s)", "values": "as above"}]}, "by_thermodynamics": {"about": "Each reactant's most favourable overall reaction by itself or with the film, whatever its rate, among the calculated solids and this network's gases, by rev-vdW-DF2's free energy at 300 °C.", "WH2Cp2": {"reaction": "9 W(s) + WH2Cp2(g) → 10 WC(s) + 6 H2(g)", "electronic energy, and free energy at 200, 300 and 400 °C with each gas at 1 bar, in eV": {"rev-vdW-DF2": [-6.65, -10.3, -10.79, -11.28], "r²SCAN+rVV10": [-6.09, -9.73, -10.22, -10.72], "optB88-vdW": [-6.27, -9.92, -10.41, -10.9], "RPBE": [-3.11, -6.76, -7.25, -7.74]}, "agreement": "The functionals agree on the sign at 300 °C, where they differ by up to 3.54 eV, or 37% of its mean size."}, "H2O": {"reaction": "0.3617 W(s) + H2O(g) → 0.02128 W17O47(s) + H2(g)", "electronic energy, and free energy at 200, 300 and 400 °C with each gas at 1 bar, in eV": {"rev-vdW-DF2": [-0.67, -0.65, -0.61, -0.58], "r²SCAN+rVV10": [-0.68, -0.66, -0.62, -0.59], "optB88-vdW": [-0.85, -0.83, -0.79, -0.76], "RPBE": [-0.35, -0.33, -0.29, -0.26]}, "agreement": "The functionals agree on the sign at 300 °C, where they differ by up to 0.50 eV, or 87% of its mean size."}}, "decomposition_in_the_gas": {"method": "Single points in Gaussian bases in our DFT code, on PBE0-D3(BJ) structures, for the single steps that a search with the learned potential OrbMol-v2 found likeliest. Saddles have transition-state theory's rates, and bonds that break without one a ceiling, from rejoining at every collision. The rates are for 10 Pa of the vapour in 100 Pa of N2, and are forward ones alone, so less is lost where the products rejoin. Surfaces, chains and routes of several steps aren't counted, and can be far faster. Against 5 measured rates of silanes' and aluminium alkyls' eliminations at high pressure, the rates were off by a mean factor of 18.1 in ωB97M-V, 19.8 in PBE0-D3(BJ) and 86.0 in r²SCAN-D4. As free-energy barriers, in ωB97M-V, 8 differences between them of over 0.2 eV (0.68 on average) were 29% off, and 100% had the right sign. So ωB97M-V missed our pass mark (tenfold, with differences under 50% off and 85% right in sign). No transition metal's rate was checked, nor the slowing at low pressure. These rates aren't in the simulation.", "WH2Cp2": {"fastest_at_400_°C": "WH2Cp2 → WCp2 + H2", "doubts": ["Some of these results are doubtful; see the notes after them."], "log10 of a ceiling on the calculated channels' forward rate per second at 200, 300 and 400 °C": {"ωB97M-V": [0.0, 3.2, 5.3], "PBE0-D3(BJ)": [-0.8, 2.5, 4.8], "r²SCAN-D4": [-0.6, 2.7, 5.0], "ωB97M(2)": [-3.0, 0.8, 3.4], "CCSD(T)": [-1.4, 2.0, 4.4]}, "notes_on_the_results": {"doubts": ["The fastest channel, WH2Cp2 → WCp2 + H2, needs a change of spin, so its real rate may be lower by many powers of ten."]}}, "H2O": {"fastest_at_400_°C": "H2O → OH + H", "log10 of a ceiling on the calculated channels' forward rate per second at 200, 300 and 400 °C": {"ωB97M-V": [-45.4, -36.0, -29.4], "PBE0-D3(BJ)": [-44.1, -35.0, -28.5], "r²SCAN-D4": [-44.1, -34.9, -28.5], "ωB97M(2)": [-45.7, -36.3, -29.6], "CCSD(T)": [-45.7, -36.3, -29.6]}}}}, "simulated_growth": {"about": "Simulated every 25 °C. Growth is the metal's atoms a nm² in the last cycle, and counts from 0.15. It's unlimited, as in chemical vapour deposition, if it's over 30 or if a dose of the precursor by itself still deposits over a quarter as much after 200 to 1,900 s of it, on the shared steps, which lack any traps or routes that this cycle's add. That deposit may then still be changing, by tenfold or more. What one reactant deposits otherwise is named at about that share, and etching is a net loss of the metal. Such rates assume an endless supply of gas. Self-limited growth needn't be saturated, since the cycle may clear the residues that stop a reactant by itself. A window is where growth is self-limited, the metal's share of the deposit is within 9 at.% of the film's, the precursor doesn't go on depositing with its residues, and no foreign solid is named. One is named only if it's favoured at the end of every dose (in unlimited growth, of the precursor's), among the elements and the incomplete set of compounds, nearly all binary, that were calculated. The face also has to hold over one atom a nm² of each of its foreign elements, even if only in whole ligands, so a solid may be favoured within a window too. Of several, the one that gains most for each of its atoms is named, though another may be more stable. Where the cycles swing, and no solid passes that test in all of them, one that passes it in over half of them is named. All four functionals put every checked deposition from a halide, a carbonyl or RuO4 too far uphill, by about half of its enthalpy's mean size, so a lack of growth, or etching, may be false even where they agree.", "doubt": "As the precursor lands, a ligand already lets go of much of its hold on the metal, so its binding includes that, and its first barriers aren't those of the whole molecule. Whether a search finds such a form is partly chance, and can make similar precursors' binding differ by over 2 eV. The precursor's carbon has no sink in the model's main runs, so any that stays shuts the face, and limits the growth by assumption. A lack of deposition by the precursor alone, or a window's upper end, is therefore no sign that it's stable. In the other limit, if its carbon can also become graphite with no barrier, which may be too easy, the precursor alone first goes on depositing at 150 °C in rev-vdW-DF2. Only bare C atoms and chains become graphite, so any other fragments can jam the face, and delay that by over 100 K. At 350 to 400 °C in optB88-vdW the cycles don't settle, but swing, and their mean is given. Such swings need the model's uniform layer, and may not be real. Near or below the simulated amounts of O*, DFT's layers rebuild the face or react, so their saturation is unsure, and a real face may go on reacting.", "rev-vdW-DF2": {"outcomes": {"50 to 300 °C": "no growth of W, with solid C favoured", "325 to 375 °C": "no growth of W, with solid WC favoured", "400 to 425 °C": "self-limited growth, with solid WC favoured", "450 to 650 °C": "self-limited growth"}, "°C": [100, 150, 200, 250, 300, 350, 400], "W in a cycle": [0, 0, 0, 0, 0, 0.025, 0.2], "W from the precursor alone, with no sink for its carbon": [0, 0, 0, 0, 0, 0, 0], "W from the precursor alone, if its residues can form solids, and its carbon graphite, with no barrier": [0, 0.72, 2.1, 7.6, 89, 930, 7000], "where_the_layer_swings_from_cycle_to_cycle_so_that_the_last_ones'_mean_is_given": "350 and 400 °C", "C left in broken ligands by its first dose": [18, 18, 18, 17, 17, 16, 15], "at_375_°C_where_the_cycles_give_no_growth": {"left_on_each_nm2": {"O*": 14, "C2*": 6.7, "C*": 0.11}, "most_limiting_step": "C2* + O* → CCO*, in the dose and purge of H2O. Its barrier on the bare face is 2.89 eV. Made ten times faster both ways, it raises the growth a few cycles later from 0.066 to 0.16, the most of 23 tried that pile up no residue. Over the last 20 of 200 more cycles the mean growth is 0.16 with that haste, and 0.066 without."}}, "r²SCAN+rVV10": {"outcomes": {"50 to 300 °C": "no growth of W, with solid C favoured", "325 °C": "no growth of W, with solid W17O47 favoured", "350 to 425 °C": "no growth of W, with solid WC favoured", "450 to 475 °C": "self-limited growth, with solid WC favoured", "500 to 650 °C": "self-limited growth"}, "°C": [100, 150, 200, 250, 300, 350, 400], "W in a cycle": [0, 0, 0, 0, 0, 0, 0.022], "W from the precursor alone, with no sink for its carbon": [0, 0, 0, 0, 0, 0, 0], "W from the precursor alone, if its residues can form solids, and its carbon graphite, with no barrier": [0, 0.017, 1.6, 3.0, 22, 220, 1900], "C left in broken ligands by its first dose": [15, 18, 18, 18, 17, 16, 16], "at_400_°C_where_the_cycles_give_no_growth": {"left_on_each_nm2": {"O*": 14, "C2*": 6.9}, "most_limiting_step": "C2* + O* → CCO*, in the dose and purge of H2O. Its barrier on the bare face is 3.20 eV. Made ten times faster both ways, it raises the growth a few cycles later from 0.022 to 0.061, the most of 27 tried that pile up no residue. Over the last 20 of 200 more cycles the mean growth is 0.06 with that haste, and 0.022 without."}}, "optB88-vdW": {"outcomes": {"50 to 300 °C": "no growth of W, with solid C favoured", "325 to 375 °C": "no growth of W, with solid WC favoured", "400 to 425 °C": "self-limited growth, with solid WC favoured", "450 to 650 °C": "self-limited growth"}, "°C": [100, 150, 200, 250, 300, 350, 400], "W in a cycle": [0, 0, 0, 0, 0, 0.032, 0.27], "W from the precursor alone, with no sink for its carbon": [0, 0, 0, 0, 0, 0, 0], "W from the precursor alone, if its residues can form solids, and its carbon graphite, with no barrier": [0, 0.89, 2.0, 6.6, 82, 880, 6200], "where_the_layer_swings_from_cycle_to_cycle_so_that_the_last_ones'_mean_is_given": "350 to 400 °C", "C left in broken ligands by its first dose": [18, 18, 18, 17, 17, 16, 16], "at_375_°C_where_the_cycles_give_no_growth": {"left_on_each_nm2": {"O*": 14, "C2*": 6.6, "C*": 0.093}}}, "RPBE": {"outcomes": {"50 to 300 °C": "no growth of W, with solid C favoured", "325 to 350 °C": "no growth of W, with solid WC favoured", "375 °C": "no growth of W, with solid C favoured", "400 to 425 °C": "no growth of W, with solid WC favoured", "450 to 500 °C": "self-limited growth, with solid WC favoured", "525 to 650 °C": "self-limited growth"}, "°C": [100, 150, 200, 250, 300, 350, 400], "W in a cycle": [0, 0, 0, 0, 0, 0.0055, 0.038], "W from the precursor alone, with no sink for its carbon": [0, 0, 0, 0, 0, 0, 0], "W from the precursor alone, if its residues can form solids, and its carbon graphite, with no barrier": [0.15, 2.3, 26, 450, 5000, 37000, 100000], "C left in broken ligands by its first dose": [18, 18, 17, 16, 15, 14, 14], "at_400_°C_where_the_cycles_give_no_growth": {"left_on_each_nm2": {"O*": 13, "C2*": 6.8, "C*": 0.053}, "most_limiting_step": "C* + O* → CO*, in the dose and purge of H2O. Its barrier on the bare face is 2.36 eV. Made ten times faster both ways, it raises the growth a few cycles later from 0.038 to 0.1, the most of 25 tried that pile up no residue. Over the last 20 of 200 more cycles the mean growth is 0.1 with that haste, and 0.038 without."}}, "rev-vdW-DF2, if every adsorbate crowds every other": {"50 to 75 °C": "no growth of W, with solid WC favoured", "100 to 275 °C": "no growth of W, with solid C favoured", "300 to 650 °C": "no growth of W, with solid W17O47 favoured"}}, "one_simulated_cycle": {"about": "The mean of the last 26 of the 100 cycles, which swing, of rev-vdW-DF2's simulation at 400 °C, on each nm². Only the largest amounts are given.", "doses": [{"dose": "WH2Cp2", "gases_given_off_less_taken_up": {"H2(g)": 0.97, "WH2Cp2(g)": -0.2, "CO(g)": 0.019, "C2H2(g)": 0.015}, "left_after_its_purge": {"O*": 14, "C2*": 6.5, "CCHCC*": 0.36}}, {"dose": "H2O", "gases_given_off_less_taken_up": {"H2(g)": 2.2, "H2O(g)": -2.0, "CO(g)": 1.6, "CO2(g)": 0.2, "C2H2(g)": 0.042}, "left_after_its_purge": {"O*": 14, "C2*": 6.2, "C*": 0.14}}]}, "simulated_window_up_to_400_°C": {"rev-vdW-DF2": "none", "r²SCAN+rVV10": "none", "optB88-vdW": "none", "RPBE": "none", "agreement": "No functional has one.", "rev-vdW-DF2, if every adsorbate crowds every other": "none", "rev-vdW-DF2, if the steps whose tops weren't found have no barrier": "none", "self-limited growth, without the window's other conditions": {"rev-vdW-DF2": "400 °C", "r²SCAN+rVV10": "none", "optB88-vdW": "400 °C", "RPBE": "none"}}}